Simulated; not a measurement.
{"formula": "Sc2Ti3Ga4", "space_group": "P2_1/c", "property": "magnetic ground state among collinear orders", "method": {"name": "r²SCAN", "program": "dft", "known_error": "On metals with no moment on V to Ni or in an f shell in our tests, it told rightly whether a magnet has a net moment or is an antiferromagnet in 4 of 7, gave moments to 7 of 18 that have no magnetic order, and made weak magnets' moments several times too large. Its competing phases and elements may have used any of our builds. Put on one zero, their energies agreed within 0.13 meV per atom in nine of ten, but about one magnetic run in fifty ended in another state."}, "notes": ["The moments are spins alone, and a site's is that within a sphere whose radius is about 0.4 of its atom's shortest bond.", "A label such as Ti1 counts that element's sites, in the structure's order.", "The polarisation is averaged over about 0.1 eV.", "r²SCAN can give a metal moments that are too large, or that the real one lacks, and can choose the wrong order."], "caution": "Some of these results are doubtful; see the notes after them.", "values": {"magnetic_order": "ferromagnetic", "kind_of_order_is_decided_in_this_method": true, "net_moment_μB_per_formula_unit": 2.65, "magnetisation_T": 0.19, "site_moments_μB": {"Sc": 0.05, "Ti1": 0.81, "Ti2": 0.51, "Ga1": -0.03, "Ga2": -0.03}, "spin_polarisation_at_fermi_level_percent": 36, "list_of_orders": [{"order": "parallel spins", "energy_meV_per_magnetic_atom": 0}, {"order": "spins opposed in half of the Ti2–Ti2 pairs at 4.78 Å, none of the Ti1–Ti1 pairs at 4.91 Å and all of the Ti2–Ti2 pairs at 5.04 Å", "energy_meV_per_magnetic_atom": 7.0}, {"order": "spins opposed in half of the Ti1–Ti1 pairs at 4.91 Å and none of the Ti2–Ti2 pairs at 5.04 Å (0.6 to 0.8 μB on only 2/3 of the Ti)", "energy_meV_per_magnetic_atom": 14.4}]}, "structure": {"cell": {"a": 7.068, "b": 7.055, "c": 6.826, "beta": 108.82}, "sites": [["Sc", "4e", 0.3099, 0.1703, 0.4343], ["Ti", "2a", 0, 0, 0], ["Ti", "4e", 0.2466, 0.6805, 0.2537], ["Ga", "4e", 0.0114, 0.1269, 0.6316], ["Ga", "4e", 0.4226, 0.535, 0.6418]], "relaxed_in": "r²SCAN", "starting_structure": "a calculated one from the Alexandria database"}, "ground_state": {"method": "r²SCAN", "program": "dft", "energy_above_hull_meV_per_atom": 8}, "notes_on_the_results": {"notes": ["By their coarse meshes of k-points, the list's energies can be several meV off.", "This is the lowest state found from 12 collinear starts. The list's distances and energies, per Ti, are from rougher runs with fewer k-points, on the structure relaxed from parallel spins. With the two compared states relaxed and with the full k-points, the best other state lies 5.7 meV per Ti higher. The list leaves out further states, from +18.4 up."]}}